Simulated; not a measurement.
{"formula": "Y3Rh5B2", "space_group": "P4/mbm", "property": "electric field gradients and quadrupole couplings", "method": {"name": "r²SCAN", "program": "dft", "known_error": "In our tests on 74 crystals, 83 quadrupole couplings of various elements lay typically 10% from the measured ones, and within 25% four times in five, though small ones can be far off."}, "notes": ["The gradients are for atoms at rest. Vzz is the tensor's principal value of largest size. A coupling is the size of eQVzz/h, for the isotope's tabulated quadrupole moment Q (Stone, IAEA, INDC(NDS)-0833, 2021). A site's number counts its element's sites in the structure's order."], "caution": "Some of these results are doubtful; see the notes after them.", "structure": {"cell": {"a": 9.807, "c": 3.237}, "sites": [["Y", "2a", 0, 0, 0], ["Y", "4g", 0.1745, 0.6745, 0], ["Rh", "2c", 0, 0.5, 0.5], ["Rh", "8j", 0.0715, 0.2325, 0.5], ["B", "4g", 0.3799, 0.8799, 0]], "relaxed_in": "r²SCAN", "starting_structure": "a calculated one from the Alexandria database"}, "values": {"sites": {"Y1": {"Vzz_1e21_V_per_m2": 3.12, "asymmetry": 0.0}, "Y2": {"Vzz_1e21_V_per_m2": 6.96, "asymmetry": 0.19}, "Rh1": {"Vzz_1e21_V_per_m2": -9.89, "asymmetry": 0.2}, "Rh2": {"Vzz_1e21_V_per_m2": -1.84, "asymmetry": 0.96}, "B": {"Vzz_1e21_V_per_m2": 0.32, "asymmetry": 0.66, "Vzz_axis": "at right angles to c", "isotope": "11B", "quadrupole_coupling_size_MHz": 0.312, "highest_NQR_line_MHz": 0.167}}}, "ground_state": {"method": "r²SCAN", "program": "dft", "energy_above_hull_meV_per_atom": 10, "magnetic_order": "none"}, "notes_on_the_results": {"notes": ["By Löwdin's projections, B's p orbital along the axis of Vzz holds 0.83 electrons, and the two across it 0.85 each on average. These counts move charge from anions to cations, so they compare only between sites with like neighbours, and to about 0.03 electron. In our tests an imbalance of under 0.2 electron followed the gradient poorly.", "At Y1, Y2, Rh1 and Rh2, a coarser mesh of k-points may change the gradient by up to a quarter, or by 0.04 × 10²¹ V/m² where it is small.", "Where the asymmetry is near 1, Vzz's sign and axis say little."]}, "run_times": {"this_property": ["r²SCAN single point with electric field gradients, 2 runs (20 atoms): 16 s (288 k-points) and 29 s (600 k-points) on 16 vCPUs (Intel Xeon).", "r²SCAN single point (20 atoms, 288 k-points): 11 s on 16 vCPUs (AMD EPYC).", "Together these used 15 vCPU-minutes."]}}